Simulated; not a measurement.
{"film": "amorphous In–Ga–Zn oxide (In:Ga:Zn = 10:1:1)", "defect": "one added H", "method": "Plane-wave PAW DFT in VASP 6.6.1, with the potentials In_d, Ga_d_GW, Zn, O and H, at 450 eV, in a periodic amorphous cell of about 72 metal atoms, made self-consistent at the one k-point (¼, ¼, ¼). Each run begins with a rough one in PBEsol, which in a charged cell gives a BRMIX warning, as it starts from neutral atoms. Every run is a single point at a structure that r²SCAN relaxed in our DFT code, in a cell that a learned potential had quenched. A defect's structure is a minimum from a search about one site. It needn't be the lowest there, nor its charge the stable one. The cell has one defect for about 100 O, and a uniform background cancels any charge. Its O are matched to the perfect film's by the least movement, which also names any vacant site, and a distance from the defect is from the nearest of that site and its H. The O K edge is the absorption of X-rays by one O's 1s electron, in the dipole approximation, as the mean of three polarisations. The cell is made self-consistent, without spin, with a whole 1s electron or half of one taken from that O and from the cell, in the meta-GGA r²SCAN or LAK. With that density held, the empty levels are found at four special k-points. A line's energy is its level, plus the cost in total energy of the whole hole in the same functional, plus one constant for each method, which puts crystalline ZnO's highest peak at 537.6 eV, the median of seven published spectra, which span 1.1 eV. Lines are Gaussians, 1 eV wide at half height, and there are no vibrations or excitations of a second electron. Everything is for 528 to 548 eV. The edge is where the cross-section first reaches 0.25 Mb, the mean energy is weighted by it, and a peak is a maximum that stands out by 3% of the highest. An initial-state shift is the depth of r²SCAN's 1s level with no hole, less the mean in the perfect cell. For that, the levels of the half of the atoms that lie furthest from the defect are aligned with the perfect cell's. The O is the hydroxyl's, or at a vacancy the one within 4 Å whose level the vacancy changes most, up or down. It's compared with the O at the same site of the perfect film. A film's spectrum would be the mean over all its O. The initial-state shifts aren't corrected for the charged defect's periodic images or background. In, Ga and Zn count as bonded to O within 2.65, 2.35 and 2.5 Å, and to H within 2.45, 2.2 and 2.25, and H to O within 1.3.", "film's_making": "The film is modelled by 7 cubic, periodic and stoichiometric cells of 177 atoms, with no surface and no hydrogen of their own. A learned potential cooled each from a melt, at 30 K/ps from 1,900 to 700 K, at no pressure. Most compositions were cooled more slowly, but those like this one then tend to crystallise. 1 more of this film's cells was dropped for beginning to crystallise. r²SCAN relaxed the cells to zero pressure, though a cube keeps a shear stress of about 1 GPa, and aged them: it put a vacancy (neutral, and +2) or a proton at each O, or a hydride beside each metal atom, relaxed, undid that and relaxed again, and kept any form that was over 0.04 eV lower with no O–O or metal–metal bond. A wider search can still find lower ones. A sputtered or ALD film isn't made so, and its structure may differ.", "known_errors": "At three sites in r²SCAN with a whole hole, a 3×3×3 mesh in place of the four k-points changed the cross-section by 1% on average, and moved the edge and peaks by at most 0.1 eV, though a faint peak can come or go. No larger cell was tried, and no second code has repeated a spectrum.", "lab_check": "Six measured peaks of crystalline β-Ga₂O₃, In₂O₃ and Mg(OH)₂ were compared with our nearest ones. On the scale that we had fixed beforehand, from the highest peaks of ZnO and MgO, r²SCAN's with a whole hole were 1.0 eV off on average, or 30% of the peaks' spacing, which misses our bar of 15%. That matched different peaks of MgO, so after seeing the spectra we set the scale here on ZnO alone. On it the miss is 0.5 eV (15%) with a whole hole in either functional, which is no fresh test. Half a hole does as well on the oxides, but gives no separate first peak in the hydroxide. The heights weren't checked, and we found no measured spectrum of a film like these or of a defect.", "series": "O K edges: added H atoms in amorphous In–Ga–Zn oxide (In:Ga:Zn = 10:1:1)", "cell": {"name": "cell 1, site 141", "atoms_with_no_defect": "In60 Ga6 Zn6 O105", "side_Å": 13.34, "film's_density_g/cm³": 6.57}, "charge": "+1", "hydrogen_is": "a hydroxyl", "atoms_within_4_Å_of_the_defect_or_described_below,_by_their_numbers_in_this_cell,_xyz_in_Å": "H 177: 0.00 0.00 0.00; O 171: 0.12 -0.15 0.96; O 88: 0.59 -2.00 -1.21; O 90: 1.05 0.79 -2.04; In 18: 0.39 -2.42 0.88; In 25: -0.25 2.03 1.71; O 155: -1.74 -0.32 -2.03; In 9: 2.28 -0.73 -1.27; Ga 60: -1.21 -2.07 -1.63; O 169: -2.24 1.71 0.93; O 143: 2.86 0.90 0.05; In 51: 2.37 -0.08 1.89; O 160: 2.48 -1.90 0.73; In 56: 1.72 2.57 -1.06; In 54: -3.11 0.73 -0.82; O 166: -1.63 -2.87 0.01; O 128: 0.23 3.33 0.18; O 114: 1.48 1.57 2.86; In 8: -0.22 0.05 -3.61; O 145: 1.37 -1.25 3.35; O 140: -1.20 1.17 3.46; In 38: -2.89 0.25 2.51; O 124: -3.75 -0.61 0.66", "O": "atom 171", "is": "a hydroxyl's O", "neighbours_(and_how_many_O_each_metal_has)": "In at 2.29 Å (6 O), In at 2.34 Å (6 O), In at 2.43 Å (6 O); H at 0.974 Å", "from_the_defect_Å": 0.97, "in_the_perfect_film": "In at 2.12 Å (6 O), In at 2.19 Å (6 O), In at 2.20 Å (6 O)", "moved_from_there_Å": 0.37, "initial-state_shift_in_r²SCAN_eV": 0.92, "of_which_the_change_from_the_perfect_film_eV": 1.64, "absorption_in_the_perfect_film": {"cross-section_in_Mb_at_every_0.5_eV_from_528_eV": {"r²SCAN, whole hole": "0.00 0.00 0.00 0.01 0.04 0.09 0.20 0.39 0.63 0.83 0.96 0.94 0.76 0.62 0.61 0.62 0.65 0.68 0.69 0.67 0.64 0.57 0.49 0.47 0.51 0.51 0.49 0.45 0.43 0.43 0.39 0.32 0.29 0.30 0.32 0.33 0.34 0.37 0.39 0.39 0.38", "r²SCAN, half a hole": "0.00 0.00 0.02 0.04 0.08 0.15 0.25 0.39 0.54 0.76 1.01 1.10 0.94 0.75 0.72 0.72 0.75 0.80 0.83 0.84 0.81 0.70 0.63 0.63 0.65 0.65 0.63 0.58 0.57 0.53 0.42 0.36 0.35 0.36 0.37 0.37 0.40 0.42 0.43 0.43 0.41", "LAK, whole hole": "0.00 0.00 0.00 0.01 0.04 0.10 0.21 0.40 0.64 0.82 0.92 0.91 0.77 0.66 0.63 0.61 0.61 0.63 0.64 0.63 0.60 0.55 0.47 0.45 0.49 0.50 0.49 0.47 0.45 0.43 0.39 0.32 0.29 0.30 0.33 0.34 0.35 0.37 0.38 0.37 0.36"}, "peaks_in_eV_(and_Mb)": {"r²SCAN, whole hole": "533.2 (0.98), 536.9 (0.69), 540.3 (0.52)", "r²SCAN, half a hole": "533.4 (1.11), 537.5 (0.84)", "LAK, whole hole": "533.2 (0.94), 537.0 (0.64), 540.4 (0.50)"}, "edge_eV": {"r²SCAN, whole hole": 531.15, "r²SCAN, half a hole": 530.99, "LAK, whole hole": 531.13}, "mean_energy_eV": {"r²SCAN, whole hole": 538.19, "r²SCAN, half a hole": 538.28, "LAK, whole hole": 538.19}}, "absorption_with_the_defect": {"cross-section_in_Mb_at_every_0.5_eV_from_528_eV": {"r²SCAN, whole hole": "0.00 0.00 0.00 0.00 0.00 0.00 0.00 0.01 0.02 0.06 0.15 0.33 0.61 0.93 1.26 1.75 1.69 1.05 0.78 0.78 0.74 0.72 0.70 0.61 0.54 0.50 0.45 0.42 0.41 0.37 0.36 0.36 0.37 0.39 0.40 0.36 0.34 0.39 0.41 0.40 0.42", "r²SCAN, half a hole": "0.00 0.00 0.00 0.00 0.00 0.00 0.00 0.01 0.03 0.08 0.15 0.26 0.43 0.62 0.83 0.98 1.15 1.30 1.26 1.15 1.07 1.03 0.99 0.92 0.83 0.70 0.62 0.59 0.52 0.47 0.46 0.44 0.45 0.48 0.43 0.37 0.39 0.43 0.43 0.44 0.47", "LAK, whole hole": "0.00 0.00 0.00 0.00 0.00 0.00 0.00 0.00 0.02 0.06 0.14 0.30 0.59 0.97 1.35 1.76 1.70 1.04 0.73 0.73 0.70 0.67 0.67 0.60 0.53 0.48 0.45 0.42 0.41 0.38 0.36 0.36 0.37 0.37 0.39 0.38 0.35 0.37 0.40 0.40 0.41"}, "peaks_in_eV_(and_Mb)": {"r²SCAN, whole hole": "535.7 (1.84)", "r²SCAN, half a hole": "536.6 (1.31), 544.4 (0.48)", "LAK, whole hole": "535.7 (1.84)"}, "edge_eV": {"r²SCAN, whole hole": 533.32, "r²SCAN, half a hole": 533.45, "LAK, whole hole": 533.37}, "mean_energy_eV": {"r²SCAN, whole hole": 538.92, "r²SCAN, half a hole": 539.49, "LAK, whole hole": 538.91}}, "change_from_the_perfect_film_eV": {"edge": {"r²SCAN, whole hole": 2.16, "r²SCAN, half a hole": 2.45, "LAK, whole hole": 2.24}, "mean energy": {"r²SCAN, whole hole": 0.74, "r²SCAN, half a hole": 1.2, "LAK, whole hole": 0.72}}, "run_times": ["r²SCAN ground state, with core levels and field gradients, in VASP, 2 runs (177 to 178 atoms): 693 to 815 s each on 16 vCPUs (AMD EPYC).", "r²SCAN single point with a core hole, and its absorption at that density, in VASP, 2 runs (177 to 178 atoms): 2,330 to 2,336 s each on 16 vCPUs (AMD EPYC, Intel Xeon).", "r²SCAN single point with half a core hole, and its absorption at that density, in VASP, 2 runs (177 to 178 atoms): 2,011 to 2,261 s each on 16 vCPUs (AMD EPYC, Intel Xeon).", "LAK single point with a core hole, and its absorption at that density, in VASP, 2 runs (177 to 178 atoms): 2,098 to 3,187 s each on 16 vCPUs (AMD EPYC).", "LAK ground state, with core levels and field gradients, in VASP, 2 runs (177 to 178 atoms): 907 to 1,146 s each on 16 vCPUs (AMD EPYC, Intel Xeon)."]}